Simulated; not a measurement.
{"formula": "Co7Ru", "space_group": "Fm-3m", "property": "optical response and colour of a metal", "method": {"name": "r²SCAN", "program": "dft", "known_error": "In our tests on 21 metals, its reflectance near 633 nm missed the measured one by 4 percentage points in the median, but by 19 to 28 in copper, TiN and AuAl₂, and in an earlier test by 38 in VN."}, "notes": ["The spectrum is that of independent particles, without local fields or spin–orbit coupling. The free electrons' damping isn't calculated, but taken as 0.1 eV. The transitions between bands are smeared by 0.1 eV, and their lifetimes, which would smooth peaks and dips, are left out.", "A reflectance is a flat surface's at normal incidence, and the colour is that of its mirror reflection in daylight. They and ε are means over polarisations. The film is free-standing and has that mean ε, and the sunlight is AM1.5G. The sphere is far smaller than the wavelength, and a value for a range is a mean over photon energy. The dip is the lowest clear local minimum from 390 to 750 nm, and its place is only rough.", "These are the figures of the magnetic order that is given, and can change much with that order. The plasma energy and colour can be far off if the moments are false.", "The lowest plasmon is taken as the first energy at which ε₁ rises through zero with an ε₂ under 2, or under 5 if that zero is sharp. The strongest peak of energy loss can lie far higher. Over 8 eV ε₁ often grazes zero, so the plasmon can be many eV wide, and another zero could have counted. Its energy hasn't been tested against measurement.", "The remaining notes are on the crystal's structure and ground state.", "r²SCAN puts the magnetic metals Cr, Fe and Co too low in energy beside many of their compounds, so one that has been made can seem unstable, most of all where that element is among its competing phases.", "r²SCAN can give a metal moments that are too large, or that the real one lacks, and can choose the wrong order."], "caution": "The crystal's structure or ground state is in some doubt; see the notes after the results.", "structure": {"cell": {"a": 7.149}, "sites": [["Co", "4a", 0, 0, 0], ["Co", "24d", 0, 0.25, 0.25], ["Ru", "4b", 0.5, 0.5, 0.5]], "relaxed_in": "r²SCAN", "starting_structure": "a calculated one from the Alexandria database"}, "values": {"unscreened_plasma_energy_of_free_electrons_eV": 5.6, "lowest_plasmon_eV": 11.15, "interband_onset_eV": null, "reflectance_percent": {"450 nm": 59, "550 nm": 64, "633 nm": 64, "650 nm": 65}, "permittivity_at_633_nm": {"ε1": -8.1, "ε2": 26}, "dip_in_reflectance": {"wavelength_nm": 420, "reflectance_percent": 57}, "interband_ε2": {"0.5 eV": 92, "0.75 eV": 53, "1 eV": 42, "1.25 eV": 38, "1.5 eV": 32, "2 eV": 25, "3 eV": 18, "5 eV": 4.9}, "plasmonic_quality_−ε1/ε2_at_633_nm": 0.31, "colour_CIELAB": {"L*": 84, "a*": -2, "b*": 4, "C*": 4}, "sunlight_absorbed_by_an_opaque_piece_percent": 32, "daylight_through_a_10_nm_film_percent": 17, "absorption_of_a_small_sphere_in_water_um2_per_um3": {"400 to 700 nm": 12, "700 to 1350 nm": 3.7}, "mean_interband_ε2_from_800_to_2500_nm": 47}, "ground_state": {"method": "r²SCAN", "program": "dft", "energy_above_hull_meV_per_atom": 70, "magnetic_order": "ferromagnetic"}, "notes_on_the_results": {"notes": ["With the transitions between bands, the lowest plasmon lies at 11.15 eV, where the mean ε₁ rises through zero and ε₂, with the free electrons' part, is 2.0.", "The mean ε₂ of the transitions between bands is already over 1 at 0.3 eV, the lowest energy that is looked at, so no onset is given. A clear window, in which it stays under 1 just above the plasmon, is looked for only where the plasmon lies under 5 eV.", "The absorption of a small sphere of it in water has no strong, clear peak between 0.5 and 5 eV, but rises to 102 μm² per μm³ by 5 eV. The sphere's plasmon needs ε₁ near −3.5 and a small ε₂.", "The remaining notes are on the crystal's structure and ground state.", "The ground state leaves out spin–orbit coupling, which is strong on Ru, and can change or remove the moments, and with them the order and any gap."]}, "run_times": {"this_property": ["r²SCAN single point with independent-particle optics (8 atoms, 1,024 k-points, 148 bands, k·p interpolation between the k-points, spin-polarised): 3.0 min on 4 vCPUs (Intel Xeon)."]}}